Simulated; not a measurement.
{"formula": "NbMn2Pt3", "space_group": "P4/mmm", "property": "relaxed structure and formation energy", "method": {"name": "r²SCAN", "program": "our DFT code", "known_error": "On magnetic metals in our tests, it missed measured formation enthalpies by 0.08 eV per atom and volumes by 2% on average. Its competing phases and elements may have used any of our builds. Put on one zero, their energies agreed within 0.13 meV per atom in nine of ten, but about one magnetic run in fifty ended in another state."}, "notes": ["A learned potential took the relaxation's first steps, and DFT finished it. No distortion of lower symmetry was looked for, except any that an order of spins or orbitals brings, so the crystal may be unstable against one.", "The values with spin–orbit coupling rest on a further run, with no atom moved and the spins started along c. All the others leave it out. In our tests on six compounds, our DFT code and VASP differed by 0.01 eV per atom on average in the coupling's effect on the formation energy.", "The hull is built from a list of measured and predicted phases of these elements, in the same method. Most of those were relaxed by a learned potential and then loosely by DFT, which in a few left the potential's cell as it was.", "In our tests the cohesive energies of 22 transition metals missed by 0.4 eV per atom on average, and a compound carries its elements' errors in proportion.", "The states at the Fermi level are averaged over about 0.1 eV.", "A label such as Pt1 counts that element's sites, in the structure's order.", "The formation energy is relative to bcc Nb, antiferromagnetic δ-Mn (lower in r²SCAN than its usual form) and fcc Pt.", "Our list of phases has no other structure of this formula, so none was compared.", "r²SCAN can give a metal moments that are too large, or that the real one lacks, and can choose the wrong order.", "r²SCAN's large moments on Mn made several metals' volumes over 5% too large in our tests."], "structure": {"cell": {"a": 2.824, "c": 11.451}, "sites": [["Nb", "1a", 0, 0, 0], ["Mn", "2g", 0, 0, 0.3395], ["Pt", "1d", 0.5, 0.5, 0.5], ["Pt", "2h", 0.5, 0.5, 0.1745]], "relaxed_in": "r²SCAN", "before_relaxation": {"source": "a calculated one from the Alexandria database", "space_group": "P4/mmm", "cell": {"a": 2.889, "c": 11.199}, "sites": [["Nb", "1a", 0, 0, 0], ["Mn", "2g", 0, 0, 0.3408], ["Pt", "1d", 0.5, 0.5, 0.5], ["Pt", "2h", 0.5, 0.5, 0.1762]]}}, "values": {"formation_energy_eV_per_atom": -0.735, "energy_above_hull_meV_per_atom": 9, "cohesive_energy_eV_per_atom": 5.72, "band_gap_eV": 0.0, "states_at_fermi_level_per_eV_per_atom": 0.24, "unenhanced_sommerfeld_coefficient_mJ_per_K2_per_mol_of_atoms": 0.57, "density_g_per_cm3": 14.33, "volume_Å3_per_atom": 15.22, "magnetic_order": "antiferromagnetic", "kind_of_order_is_decided_in_this_method": true, "net_moment_μB_per_formula_unit": 0.0, "formation_energy_with_spin_orbit_eV_per_atom": -0.719, "band_gap_with_spin_orbit_eV": 0.0, "states_at_fermi_level_with_spin_orbit_per_eV_per_atom": 0.25, "dimensions_of_bonding": 3, "is_polar": false, "nearest_neighbours_Å": {"Mn–Pt": 2.71, "Nb–Nb": 2.82}, "neighbours": {"Nb": "4 Nb at 2.82 Å and 8 Pt at 2.83 Å [cuboctahedron]", "Mn": "8 Pt (4 at 2.71 and 4 at 2.75 Å) and 4 Mn at 2.82 Å [cuboctahedron]", "Pt1": "8 Mn at 2.71 Å and 4 Pt at 2.82 Å [cuboctahedron]", "Pt2": "4 Mn at 2.75 Å, 4 Pt at 2.82 Å and 4 Nb at 2.83 Å [cuboctahedron]"}, "shortest_distances_of_other_pairs_Å": {"Nb–Mn": 3.89}, "lowest_mixture_of_other_formulas": [{"formula": "MnPt", "space_group": "P4/mmm", "share_of_atoms": 0.667, "formation_energy_eV_per_atom": -0.76, "structure_is_from": "the Materials Project"}, {"formula": "NbPt", "space_group": "P4/mmm", "share_of_atoms": 0.333, "formation_energy_eV_per_atom": -0.71, "structure_is_by_analogy": true}], "energy_above_that_mixture_meV_per_atom": 9}, "notes_on_the_results": {"notes": ["Its electrons could fill whole bands, but these overlap the next by at least 1.41 eV."]}, "run_times": {"relaxation_and_ground_state": ["The learned potential PET-OMat, first guess at the structure, which DFT may not use (6 atoms): 9 s on 4 vCPUs (AMD EPYC).", "Our DFT code, r²SCAN single point, 18 runs (spin-polarised): from 10 s (6 atoms, 98 k-points) to 33 s (12 atoms, 216 k-points, light settings) on 4 vCPUs (AMD EPYC), summing to 5.8 min.", "Our DFT code, r²SCAN single point (12 atoms, 486 k-points, spin-polarised): 9 s on 16 vCPUs (AMD EPYC).", "Our DFT code, r²SCAN relaxation, 4 runs (spin-polarised): from 9 s (6 atoms, 392 k-points, 5 steps) to 18 s (12 atoms, 486 k-points, 4 steps) on 16 vCPUs (AMD EPYC), summing to 54 s.", "Our DFT code, r²SCAN single point with band energies (12 atoms, 486 k-points, bands at 126 k-points, spin-polarised): 17 s on 16 vCPUs (AMD EPYC).", "Our DFT code, r²SCAN single point with density of states (12 atoms, 150 k-points, 1,200-point k-mesh for the density of states, spin-polarised): 17 s on 16 vCPUs (AMD EPYC).", "Our DFT code, r²SCAN+SOC single point with density of states (12 atoms, 150 k-points, 1,200-point k-mesh for the density of states): 49 s on 16 vCPUs (AMD EPYC).", "Together these used 63 vCPU-minutes."]}}